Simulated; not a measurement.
{"formula": "Sc2CF2", "space_group": "R-3m", "property": "lattice thermal conductivity", "of": {"temperature_K": 600}, "method": {"name": "the phonons' Boltzmann equation with three-phonon, four-phonon and isotope scattering, and wave-like tunnelling between branches, on forces from r²SCAN+rVV10", "program": "The DFT code, phono3py 4.13 and FourPhonon 1.3, with our own scripts for the force constants", "known_error": "In our test of r²SCAN+rVV10 near 300 K on 14 crystals of layers or chains, and none of molecules, it was typically a factor of 1.4 from the measured value, and mostly too high."}, "notes": ["The crystal is taken as perfectly ordered, and any mixing of its elements on one kind of site, as in a solid solution, would usually lower the conductivity, and greatly if their masses differ widely.", "The conductivity is a mean over directions, for the perfect lattice as it is at 0 K, whether or not that survives to this temperature.", "The force constants were fitted to the forces in 114 randomly displaced supercells, with Born charges found by perturbation theory with r²SCAN.", "Across weak bonds the value is the least sure: in three layered crystals, other random supercells moved it by 11 to 24%, and the ratio of the best direction to the worst by up to 37%.", "The strongest bonds set the cubic forces' share, which says little of a loosely held atom.", "The carriers' medians are weighted by the heat that each mode carries, and that of the free path needn't be the product of the other two. These medians follow whichever modes still carry the heat, so more scattering can raise them.", "The carriers' speed along a direction is only its part that way, and the figures that name no direction are of the mean.", "Branches are counted from the lowest at each wavevector.", "The phonons' mesh has 2,601 wavevectors, and a listed mode's share of the heat is that of all its equivalent wavevectors together. The modes nearest Γ also stand for the longer waves that the mesh misses, so their shares, and those of the lowest frequencies, depend on the mesh.", "Tunnelling between branches is in the conductivity, and is left out of the shares of the heat and of the medians.", "Wavevectors q are in the reciprocal axes of the conventional cell.", "The remaining notes are on the crystal's structure and ground state.", "The gap in r²SCAN+rVV10 is typically 20 to 30% too narrow, by our tests."], "caution": "Some of these results are doubtful; see the notes after them.", "structure": {"cell": {"a": 3.26, "c": 21.147}, "sites": [["Sc", "6c", 0, 0, 0.3931], ["C", "3a", 0, 0, 0], ["F", "6c", 0, 0, 0.2204]], "relaxed_in": "r²SCAN+rVV10", "starting_structure": "a calculated one from the Alexandria database"}, "values": {"conductivity_W_per_m_K": 9.5, "conductivity_by_axis_W_per_m_K": {"a": 13, "b": 13, "c": 1.7}, "isotopically_pure_conductivity_W_per_m_K": 9.5, "conductivity_in_100_nm_grains_W_per_m_K": 7.5, "conductivity_by_axis_within_one_100_nm_grain_W_per_m_K": {"a": 11, "b": 11, "c": 1.4}, "frequency_below_which_heat_is_carried_in_100_nm_grains_cm-1": {"50%": 137, "90%": 295}, "percent_of_heat_by_the_lowest_three_branches_in_100_nm_grains": 79, "lattice_thermal_diffusivity_mm2_per_s": 3.2, "isochoric_heat_capacity_MJ_per_m3_K": 3.01, "heat_carriers": {"median_free_path_nm": 16, "median_speed_km_per_s": 4.5, "median_lifetime_ps": 3.2, "percent_of_heat_capacity_that_carries_half_the_heat": 2.3}, "heat_carriers_along_the_best_direction": {"median_speed_km_per_s": 3.9, "median_lifetime_ps": 3.2, "percent_of_heat_capacity_that_carries_half_the_heat": 1.5}, "heat_carriers_along_the_worst_direction": {"median_speed_km_per_s": 2.0, "median_lifetime_ps": 6.7, "percent_of_heat_capacity_that_carries_half_the_heat": 0.34}, "frequency_below_which_heat_is_carried_cm-1": {"50%": 116, "90%": 247}, "percent_of_heat_by_frequency_cm-1": {"0 to 50": 13, "50 to 100": 27, "100 to 150": 25, "150 to 200": 14, "200 to 250": 11, "250 to 300": 2, "300 to 350": 1, "350 to 400": 2, "over 400": 5}, "percent_of_heat_by_branch": {"1": 28, "2": 24, "3": 31, "4": 6, "5": 2, "6": 0, "7 to 15": 9}, "modes_that_carry_the_most_heat": [{"branch": 3, "at": "q = (1/17, 0, 0)", "equivalent_wavevectors": 6, "frequency_cm-1": 58, "speed_km_per_s": 8.3, "lifetime_ps": 12, "percent_of_heat": 2.7}, {"branch": 2, "at": "q = (1/17, 0, 0)", "equivalent_wavevectors": 6, "frequency_cm-1": 36, "speed_km_per_s": 5.2, "lifetime_ps": 28, "percent_of_heat": 2.4}, {"branch": 3, "at": "q = (1/17, 0, 1/3)", "equivalent_wavevectors": 6, "frequency_cm-1": 59, "speed_km_per_s": 8.1, "lifetime_ps": 12, "percent_of_heat": 2.2}, {"branch": 2, "at": "q = (0, 1/17, 1/3)", "equivalent_wavevectors": 6, "frequency_cm-1": 38, "speed_km_per_s": 4.9, "lifetime_ps": 33, "percent_of_heat": 2.1}, {"branch": 3, "at": "q = (0, 1/17, 1/3)", "equivalent_wavevectors": 6, "frequency_cm-1": 59, "speed_km_per_s": 8.2, "lifetime_ps": 9.0, "percent_of_heat": 1.6}, {"branch": 3, "at": "q = (1/17, 1/17, 1/3)", "equivalent_wavevectors": 12, "frequency_cm-1": 100, "speed_km_per_s": 7.9, "lifetime_ps": 5.3, "percent_of_heat": 1.4}, {"branch": 3, "at": "q = (1/17, 0, 2/3)", "equivalent_wavevectors": 6, "frequency_cm-1": 61, "speed_km_per_s": 7.7, "lifetime_ps": 10, "percent_of_heat": 1.2}, {"branch": 3, "at": "q = (1/17, 1/17, 2/3)", "equivalent_wavevectors": 12, "frequency_cm-1": 100, "speed_km_per_s": 7.7, "lifetime_ps": 5.1, "percent_of_heat": 1.2}], "heat_capacity_weighted_anharmonic_linewidth_percent_of_frequency": 3.4, "that_linewidth_without_four_phonon_scattering_percent": 2.1, "cubic_forces_at_classical_thermal_displacements_percent_of_harmonic": 21, "four_phonon_percent_of_heat_carrying_phonons_scattering": 10, "tunnelling_percent_of_conductivity": 4}, "ground_state": {"method": "r²SCAN+rVV10", "program": "dft", "energy_above_hull_meV_per_atom": 21, "magnetic_order": "none"}, "notes_on_the_results": {"notes": ["The conductivity would be 17% higher without four-phonon scattering, and 4% lower in the relaxation-time approximation.", "Our own correction for the longest sound waves, which phono3py's mesh samples poorly, gives 6% of the conductivity.", "The grains' walls are taken to scatter every phonon. The conductivity in grains includes 0.39 W/(m K) of tunnelling, which was calculated again with the walls' scattering added to the modes' widths. The values by axis within one grain include tunnelling.", "Tunnelling isn't calculated again for the mean values without four-phonon scattering and with one isotope of each element, but is held at 0.38 W/(m K).", "By the fitted force constants, the lowest optical mode at Γ is 175 cm⁻¹, moving the atoms mostly perpendicular to c, with 68% of its kinetic energy on Sc and 32% on F; and the lowest mode of the waves that double the cell, at q = (0, 0, 3/2), is 29 cm⁻¹, moving the atoms mostly perpendicular to c, with 67% of its kinetic energy on Sc and 24% on F. Under 40 cm⁻¹ the fit can be off by tens of cm⁻¹, and can hide a weak instability. A mode can be low because its atoms are heavy, so these shares needn't show which atom is held most loosely.", "A separate calculation of its harmonic spectrum, by frozen waves, found no imaginary mode at its own wavevectors.", "The remaining notes are on the crystal's structure and ground state.", "The crystal's relaxation began in space group C2/m with 5 atoms in the primitive cell, and ended within 0.03 Å of the higher symmetry of space group R-3m.", "The crystal lies 21 meV per atom above another structure of this formula, one from our own calculations in space group P-3m1."]}, "run_times": {"this_property": ["Drawing of randomly displaced supercells: 1 s on 4 vCPUs (Intel Xeon).", "r²SCAN+rVV10 single point, 90 runs: from 7 s (25 atoms, 12 k-points) to 19 s (30 atoms, 12 k-points) on 4 vCPUs, summing to 18 min.", "r²SCAN+rVV10 single point, 28 runs (30 atoms): from 4 s to 24 s (both of those: 18 k-points) on 16 vCPUs, summing to 3.3 min.", "r²SCAN DFPT permittivity and Born charges with their ground state (5 atoms, 256 k-points, 12×12×12 k-mesh for the density and further k-points of its own for the field's response): 37 s on 16 vCPUs (Intel Xeon).", "phono3py and FourPhonon, phonon Boltzmann transport with three-phonon scattering and randomly sampled four-phonon processes, after a fit of force constants to given forces (5 atoms, 2,601 three-phonon q-points): 2.3 min on 16 vCPUs (AMD EPYC).", "Together these used 2.9 vCPU-hours."]}}